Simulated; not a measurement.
{"formula": "K4PbPu3O12", "space_group": "Im-3m", "property": "magnetic ground state among collinear orders", "method": {"name": "r²SCAN", "program": "dft", "known_error": "On compounds of Ce, Yb and the actinides in our tests, it told rightly whether a magnet has a net moment or is an antiferromagnet in 29 of 41, and gave moments to 30 of 43 that have no magnetic order."}, "notes": ["The moments are spins alone, and a site's is that within a sphere whose radius is about 0.4 of its atom's shortest bond.", "A label such as O1 counts that element's sites, in the structure's order.", "The values with spin–orbit coupling rest on a further run, with no atom moved and the spins started along c. All the others leave it out. A small change in an actinide's spin doesn't show that the coupling matters little.", "A partly filled 5f shell has several states in r²SCAN, and a calculation can end in one that is up to 0.1 eV per atom above the lowest, with another gap and another ranking of the magnetic orders.", "The moments on plutonium are the spins alone, without the orbital moment, which opposes the spin and is usually as large or larger. The real moments on plutonium, and their order, may be quite different, or they may vanish.", "r²SCAN puts the filled 5f levels of plutonium too high and the empty ones too low, so the real gap may be much wider than r²SCAN's, as it was by 1.5 to 2 eV in our tests of three dioxides.", "The ground state's two gaps alone don't show whether spin–orbit coupling has inverted the bands.", "With spin–orbit coupling a gap in r²SCAN is usually too narrow, unless the bands are inverted, so it needn't be nearer the real one than the gap without."], "caution": "Some of these results are doubtful; see the notes after them.", "values": {"magnetic_order": "ferromagnetic", "kind_of_order_is_decided_in_this_method": true, "net_moment_μB_per_formula_unit": 6.0, "magnetisation_T": 0.22, "site_moments_μB": {"Pu": 1.94, "O1": -0.11, "O2": -0.11}, "with_spin_orbit": {"sizes_of_spin_moments_μB": {"Pu": 1.78}, "net_spin_moment_μB_per_formula_unit": 5.65}, "without_it_on_the_same_k_points": {"sizes_of_spin_moments_μB": {"Pu": 1.94}, "net_spin_moment_μB_per_formula_unit": 6.0}, "list_of_orders": [{"order": "parallel spins", "energy_meV_per_magnetic_atom": 0}, {"order": "spins opposed in 1/6 of the Pu–Pu pairs at 4.31 Å and 1/3 at 6.10 Å", "energy_meV_per_magnetic_atom": 1.8}, {"order": "spins opposed in 1/3 of the Pu–Pu pairs at 4.31 Å and half at 6.10 Å", "energy_meV_per_magnetic_atom": 4.8}, {"order": "spins opposed in 1/3 of the Pu–Pu pairs at 4.31 Å and 2/3 at 6.10 Å", "energy_meV_per_magnetic_atom": 9.4}, {"order": "spins opposed in all of the Pu–Pu pairs at 4.31 Å and none at 6.10 Å", "energy_meV_per_magnetic_atom": 34}]}, "structure": {"cell": {"a": 8.621}, "sites": [["K", "8c", 0.25, 0.25, 0.25], ["Pb", "2a", 0, 0, 0], ["Pu", "6b", 0, 0.5, 0.5], ["O", "12d", 0.25, 0, 0.5], ["O", "12e", 0.2797, 0, 0]], "relaxed_in": "r²SCAN", "starting_structure": "a calculated one from the Alexandria database"}, "ground_state": {"method": "r²SCAN", "program": "dft", "energy_above_hull_meV_per_atom": 24}, "notes_on_the_results": {"notes": ["By their coarse meshes of k-points, the list's energies can be several meV off.", "The pairs that O bridges at over 140° are Pu–O–Pu at 4.31 Å (180°).", "This is the lowest state found from seven collinear starts. The list's distances and energies, per Pu, are from rougher runs with fewer k-points, on the structure relaxed from parallel spins. With the full k-points, and relaxed only where that promised a gain, the best other state of short period (spins opposed in 1/3 of the pairs at 4.31 Å and half at 6.10 Å) lies 4.9 meV per Pu higher. An order that turns over less often, as with two layers up and two down, or unevenly, as with one spin in four, lies closer to parallel spins, at +2.0 meV per Pu with the full k-points, but isn't counted as the best other state. The list leaves out further states, from +21 up."]}}